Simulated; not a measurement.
{"formula": "SrAu4Sb", "space_group": "F-43m", "property": "Bader charges", "method": {"name": "r²SCAN, with Bader's analysis of the density", "program": "our DFT code", "known_error": "In our tests on over 100 crystals, our DFT code's and VASP's mean charges of an element differed by 0.01 e in the median, and by about 0.3 e at most, in perchlorates, where our DFT code's match a calculation with all the electrons."}, "notes": ["A Bader charge is not an oxidation state: in a salt it's usually smaller, and in an alloy it also counts how the atoms share the space.", "Our own script averages the atoms' charges, and gives any maximum of the density on a bond between two like atoms of a non-metal or metalloid to those atoms.", "Electrons between the atoms, as in an electride, count as an atom's unless the density has a maximum there.", "The values leave out spin–orbit coupling."], "values": {"mean_charges_e": {"Sr": 1.45, "Au": -0.34, "Sb": -0.09}, "mean_basin_volumes_Å3": {"Sr": 17.3, "Au": 21.3, "Sb": 27.6}}, "structure": {"cell": {"a": 8.042}, "sites": [["Sr", "4a", 0, 0, 0], ["Au", "16e", 0.6252, 0.6252, 0.6252], ["Sb", "4c", 0.25, 0.25, 0.25]], "relaxed_in": "r²SCAN", "starting_structure": "a calculated one from the Alexandria database"}, "ground_state": {"method": "r²SCAN", "program": "our DFT code", "energy_above_hull_meV_per_atom": 93, "magnetic_order": "none"}, "run_times": {"this_property": ["Our DFT code, r²SCAN single point with Bader charges (6 atoms, 9×9×9 k-mesh): 13 s on 4 vCPUs (AMD EPYC)."]}}